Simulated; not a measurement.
{"material": "amorphous Nb₇₈La₂₂ oxide", "nominal_atomic_percent": {"La": 6.71, "Nb": 23.78, "O": 69.51}, "how_its_cells_were_made": "The learned potential PET-MAD-S 1.6 cooled 6 melts of about 98 atoms (starting temperature 3300 to 3900 K) at 72 to 86 K/ps, with its pressure corrected to DFT's, to 45% of their starting temperature, and then to 300 K in a few ps. VASP, in r²SCAN+rVV10 without spin, then relaxed each glass's atoms and volume at 0 K. Springs kept the hot anions from pairing. So fast a quench leaves more disorder than a real glass has, and the composition may really crystallise or unmix.", "cell": "Number 1 of 6. One cell's values scatter about the glass's.", "atoms_in_the_cell": {"La": 7, "Nb": 23, "O": 68}, "structure": {"method": "A learned potential's quench, last relaxed in r²SCAN+rVV10 by our DFT code.", "cubic_cell_side_angstrom": 11.025, "positions_angstrom": {"La": [[6.52, 8.35, 2.5], [7.72, 0.69, 0.46], [4.31, 3.16, 9.63], [1.51, 6.6, 9.21], [10.76, 2.36, 3.86], [0.36, 2.82, 8.21], [8.58, 9.86, 5.61]], "Nb": [[9.68, 8.35, 0.57], [2.02, 7.27, 5.23], [0.33, 9.82, 3.64], [8.39, 3.33, 6.06], [4.57, 6.34, 7.63], [2.55, 10.95, 7.96], [7.6, 3.77, 2.89], [5.9, 0.48, 3.29], [0.16, 0.7, 0.76], [3.83, 2.15, 5.94], [6.86, 1.18, 7.6], [2.79, 2.19, 2.63], [4.97, 9.39, 5.84], [7.27, 6.41, 5.73], [9.34, 6.57, 8.15], [4.08, 0.25, 0.44], [4.31, 6.35, 0.43], [4.43, 5.21, 3.82], [1.43, 3.91, 0.27], [7.39, 5.61, 0.13], [1.94, 8.92, 0.97], [10.84, 9.66, 8.86], [9.92, 6.54, 3.27]], "O": [[1.0, 8.9, 5.23], [5.05, 1.89, 7.53], [8.59, 7.64, 6.68], [2.53, 7.18, 0.39], [6.09, 7.18, 0.38], [7.24, 4.48, 4.93], [0.18, 6.42, 4.56], [9.2, 8.02, 9.8], [1.99, 3.93, 9.39], [6.68, 2.15, 2.37], [6.23, 5.02, 2.76], [4.04, 6.68, 9.42], [6.34, 10.55, 6.7], [0.52, 8.48, 10.56], [4.33, 4.57, 7.78], [9.46, 4.66, 3.06], [2.69, 5.84, 4.05], [5.28, 6.11, 5.28], [4.57, 8.4, 7.32], [2.38, 2.01, 4.5], [8.49, 6.82, 1.27], [2.54, 6.57, 6.9], [1.25, 3.34, 2.17], [1.82, 9.26, 8.33], [8.12, 6.84, 4.0], [0.35, 2.29, 10.68], [5.25, 1.44, 4.82], [8.29, 9.43, 1.13], [3.56, 10.86, 6.32], [10.27, 3.18, 6.13], [8.19, 5.67, 9.53], [8.28, 1.26, 6.33], [0.69, 0.4, 8.4], [8.01, 4.03, 0.97], [7.35, 3.13, 7.63], [2.98, 2.04, 0.57], [7.51, 10.71, 3.58], [5.42, 1.36, 10.77], [4.01, 3.56, 2.85], [10.66, 5.27, 8.34], [6.54, 8.32, 5.28], [2.41, 1.95, 7.31], [1.08, 0.72, 2.56], [9.84, 8.71, 3.72], [3.84, 9.34, 0.59], [2.0, 8.94, 2.82], [1.92, 10.76, 0.27], [0.36, 5.27, 0.04], [10.57, 0.12, 4.68], [8.46, 2.54, 4.21], [8.67, 5.28, 6.68], [9.72, 1.39, 1.68], [4.43, 6.64, 2.32], [7.57, 0.73, 9.18], [10.86, 7.79, 8.0], [5.63, 4.86, 10.79], [3.62, 0.26, 9.39], [10.12, 10.7, 10.48], [10.97, 9.75, 1.6], [9.52, 10.07, 7.77], [3.54, 8.22, 5.0], [6.43, 6.44, 7.53], [3.21, 4.73, 0.47], [3.91, 0.66, 2.41], [5.06, 9.87, 3.89], [4.11, 3.83, 5.34], [5.87, 10.62, 1.45], [10.86, 7.22, 1.79]]}}, "density": {"method": "The volume that VASP's r²SCAN+rVV10 gave after the learned potential's quench.", "known_error": "It was 4% from the measured density (root mean square) in 45 oxide glasses and dense films.", "g_per_cm3": 5.2}, "thermal_conductivity": {"method": "Calculated by the harmonic theory of Allen and Feldman, in r²SCAN+rVV10 without spin, by our plane-wave PAW DFT code. That relaxed the cell's atoms again at its volume, to 0.003 eV/Å, and found its force constants by perturbation theory, at 500 eV and Γ. They were interpolated to 4×4×4 wavevectors, with the long-ranged forces of the Born charges. A mode's diffusivity sums its couplings to the others by the heat flux, and we gave that sum's delta function a Gaussian's standard deviation of 1.1 meV, which is four spacings of the lower half of the modes. The modes have Bose–Einstein statistics, and the structure is frozen at every temperature. Anharmonicity, the long free paths of sound waves, any electrons' heat and a film's interfaces are left out.", "known_error": "It usually reads low, and it failed its check on films. For about 55 bulk oxide glasses at room temperature, it gave a median 0.8 of the measured value, and 0.65 to 1.1 for eight in ten. About a quarter of those were measured as diffusivities, which we multiplied by our own heat capacities. For 19 oxide and nitride films the median was 0.8 too, but that range was 0.5 to 1.6, and it predicted the changes between one laboratory's films no better than assuming none. In–Zn and In–Ga–Zn oxides read 0.45 to 0.75, and no oxide of Hf or Zr could be checked. Other temperatures are nearly unchecked, and the cold values can be much lower still, as Si₃N₄'s was at 100 K.", "at_300_k_w_per_m_k": 0.786, "along_x_y_and_z_at_300_k_w_per_m_k": [0.778, 0.79, 0.791], "by_temperature_w_per_m_k": {"100 K": 0.391, "150 K": 0.543, "200 K": 0.652, "250 K": 0.73, "300 K": 0.786, "400 K": 0.857, "500 K": 0.898, "600 K": 0.922}}, "dielectric_response": {"method": "Perturbation theory in r²SCAN+rVV10 by our DFT code, on a shifted 2×2×2 mesh, with the ions' part from the harmonic modes at Γ. One soft mode can dominate that part in a cell.", "known_error": "These weren't themselves checked against measurements. In 356 oxide cells both constants were a median 2% above those of a method in VASP, whose static constant erred by about 25% against measured oxides. That one was 1.6 to 1.8 times too high for five of nine films with much La or Zr, and only 0.4 to 0.6 of the four highest measured constants, those of Nb₂O₅, SrTa₂O₆, LaLuO₃ and a bismuth borate.", "electronic_dielectric_constant": 4.8, "static_dielectric_constant": 24.8, "mean_born_charges_e": {"La": 4.58, "Nb": 6.12, "O": -2.54}}, "run_times": ["r²SCAN+rVV10 relaxation, perturbation theory with a field and Allen–Feldman sums in our DFT code (98 atoms): 661 s on 16 vCPUs (AMD EPYC)."]}